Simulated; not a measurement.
{"formula": "Sm3OSF5", "space_group": "Pm", "property": "relaxed structure and formation energy", "method": {"name": "r²SCAN", "program": "our DFT code", "known_error": "On compounds of trivalent lanthanides with 4f in the core in our tests, it missed measured volumes by 1.5% and five formation enthalpies by 0.1 eV per atom on average. Its competing phases and elements may have used any of our builds. Put on one zero, their energies agreed within 0.13 meV per atom in nine of ten, but about one magnetic run in fifty ended in another state."}, "notes": ["A learned potential took the relaxation's first steps, and DFT finished it. No distortion of lower symmetry was looked for, except any that an order of spins or orbitals brings, so the crystal may be unstable against one.", "The hull is built from a list of measured and predicted phases of these elements, in the same method. Most of those were relaxed by a learned potential and then loosely by DFT, which in a few left the potential's cell as it was.", "A label such as Sm1 counts that element's sites, in the structure's order.", "Our list of phases has no other structure of this formula, so none was compared.", "The relaxed crystal is itself among the listed phases, one from the Materials Project.", "Sm is calculated as trivalent, with its 4f electrons held in the core, so their moment and levels are left out. Its PAW file is pslibrary's, regenerated with an added f projector that was set by agreement with VASP.", "Holding 4f in the core leaves false steps in formation energy from one lanthanide to the next. In our tests against measurement, and relative to La₂O₃, the sesquioxides in plain r²SCAN are bound too weakly by 0.4 eV for each Pr, 0.25 for Nd and 0.1 for Sm, and too strongly by up to 0.1 for Tb to Er and 0.2 for Tm. Gd's and Lu's, with 4f in the valence, are 0.15 and 0.2 too weak on that scale. The steps are smaller in alloys. The energy above the hull mostly cancels these steps. A frozen 4f shell overstates the lanthanides' contraction. In our r²SCAN tests against measured cells, insulators' volumes were typically 2% too large with Pr or Nd and 1 to 2% too small with Dy to Tm, against 0.5% too large with Y, La or Lu. Sm's empty 4f level may really lie below the conduction band, and narrow the gap.", "The gap in r²SCAN is usually too narrow, unless a real 4f level lies inside it."], "values": {"formation_energy_eV_per_atom": -4.066, "energy_above_hull_meV_per_atom": 0, "band_gap_eV": 4.05, "gap_is_direct": true, "least_direct_gap_eV": 4.05, "density_g_per_cm3": 6.62, "volume_Å3_per_atom": 14.89, "magnetic_order_without_4f_moments": "none", "dimensions_of_bonding": 3, "is_polar": true, "nearest_neighbours_Å": {"Sm–O": 2.29, "Sm–F": 2.32, "Sm–S": 2.91}, "neighbours": {"Sm1 and Sm2": "1 O at 2.29 Å, 6 F at 2.32 to 2.51 Å and 2 S at 2.93 Å", "Sm3": "2 O at 2.36 and 2.39 Å, 5 F (2 at 2.38 and 3 at 2.45 Å) and 2 S at 2.95 Å", "Sm4 and Sm5": "5 F at 2.34 to 2.53 Å, 2 O at 2.35 to 2.36 Å and 2 S at 3.04 to 3.05 Å [more S from 3.92 Å]", "Sm6": "7 F (1 at 2.33, 3 at 2.37 and 3 at 2.42 Å) and 2 S at 2.91 Å", "O1 and O2": "4 Sm at 2.29 to 2.39 Å", "S1": "6 Sm (2 at 2.91, 2 at 3.04 and 2 at 3.05 Å)", "S2": "6 Sm (4 at 2.93 and 2 at 2.95 Å)", "F1, F2, F3 and F10": "3 Sm at 2.32 to 2.45 Å", "F4 and F9": "4 Sm at 2.42 to 2.53 Å", "F5 and F8": "3 Sm at 2.34 to 2.38 Å", "F6 and F7": "4 Sm at 2.37 to 2.47 Å"}, "shortest_distances_of_other_pairs_Å": {"Sm–Sm": 3.75}, "lowest_mixture_of_other_formulas": [{"formula": "SmF3", "space_group": "Pnma", "share_of_atoms": 0.6, "formation_energy_eV_per_atom": -4.491, "structure_is_from": "the Materials Project"}, {"formula": "Sm2O2S", "space_group": "P-3m1", "share_of_atoms": 0.25, "formation_energy_eV_per_atom": -3.451, "structure_is_from": "the Materials Project"}, {"formula": "SmSF", "space_group": "P4/nmm", "share_of_atoms": 0.15, "formation_energy_eV_per_atom": -3.378, "structure_is_from": "the Materials Project"}], "energy_above_that_mixture_meV_per_atom": -2}, "structure": {"cell": {"a": 9.522, "b": 3.759, "c": 9.571, "beta": 119.61}, "sites": [["Sm", "1a", 0, 0, 0], ["Sm", "1a", 0.1679, 0, 0.6871], ["Sm", "1a", 0.4539, 0, 0.1413], ["Sm", "1b", 0.2737, 0.5, 0.3771], ["Sm", "1b", 0.574, 0.5, 0.8697], ["Sm", "1b", 0.7475, 0.5, 0.5589], ["O", "1a", 0.2526, 0, 0.2209], ["O", "1a", 0.4335, 0, 0.8858], ["S", "1a", 0.5406, 0, 0.6056], ["S", "1b", 0.196, 0.5, 0.9344], ["F", "1a", 0.1442, 0, 0.4343], ["F", "1a", 0.7115, 0, 0.3935], ["F", "1a", 0.7561, 0, 0.9991], ["F", "1a", 0.9166, 0, 0.7066], ["F", "1b", 0.0136, 0.5, 0.1536], ["F", "1b", 0.2996, 0.5, 0.6466], ["F", "1b", 0.4925, 0.5, 0.3205], ["F", "1b", 0.5977, 0.5, 0.1244], ["F", "1b", 0.8242, 0.5, 0.8407], ["F", "1b", 0.9911, 0.5, 0.5575]], "relaxed_in": "r²SCAN", "before_relaxation": {"source": "a calculated one from the Materials Project", "space_group": "Pm", "cell": {"a": 9.609, "b": 3.783, "c": 9.657, "beta": 119.6}, "sites": [["Sm", "1a", 0, 0, 0], ["Sm", "1a", 0.1668, 0, 0.6869], ["Sm", "1a", 0.4508, 0, 0.1391], ["Sm", "1b", 0.2731, 0.5, 0.3764], ["Sm", "1b", 0.5721, 0.5, 0.8691], ["Sm", "1b", 0.745, 0.5, 0.558], ["O", "1a", 0.2517, 0, 0.2202], ["O", "1a", 0.4317, 0, 0.8849], ["S", "1a", 0.5394, 0, 0.6051], ["S", "1b", 0.1945, 0.5, 0.9336], ["F", "1a", 0.1439, 0, 0.4346], ["F", "1a", 0.7088, 0, 0.3929], ["F", "1a", 0.7552, 0, 0.9987], ["F", "1a", 0.9159, 0, 0.7061], ["F", "1b", 0.0137, 0.5, 0.1535], ["F", "1b", 0.2992, 0.5, 0.6467], ["F", "1b", 0.4904, 0.5, 0.3198], ["F", "1b", 0.5951, 0.5, 0.123], ["F", "1b", 0.823, 0.5, 0.839], ["F", "1b", 0.9898, 0.5, 0.5574]]}}, "notes_on_the_results": {"notes": ["Through their 1 O, 2 S and 6 F, Sm1 and Sm2 each share faces with 4 Sm, edges with 6 Sm, and corners with 4 Sm. Through their 2 O, 2 S and 5 F, Sm3 to Sm5 each share faces with 4 Sm, edges with 6 Sm, and corners with 4 Sm. Through its 2 S and 7 F, Sm6 shares faces with 4 Sm, edges with 6 Sm, and corners with 4 Sm.", "The formation energy is relative to rhombohedral Sm, O₂ molecules, orthorhombic S₈ and F₂ molecules.", "No moments survive from a start with parallel spins.", "The band gap is direct, at Γ."]}, "run_times": {"relaxation_and_ground_state": ["The learned potential PET-OMat, first guess at the structure, which DFT may not use (20 atoms): 15 s on 4 vCPUs (Intel Xeon).", "Our DFT code, r²SCAN single point (20 atoms, 32 k-points, spin-polarised): 18 s on 4 vCPUs (AMD EPYC 9R45).", "Our DFT code, r²SCAN single point (20 atoms, 144 k-points): 14 s on 16 vCPUs (AMD EPYC).", "Our DFT code, r²SCAN relaxation (20 atoms, 32 k-points, 5 steps): 41 s on 4 vCPUs (Intel Xeon Platinum 8488C).", "Our DFT code, r²SCAN single point with band energies, 2 runs (20 atoms, 32 k-points): 28 s (bands at 5 k-points) and 60 s (bands at 92 k-points) on 4 vCPUs (Intel Xeon).", "Together these used 15 vCPU-minutes."]}}